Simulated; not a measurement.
{"formula": "CsV(SO4)2", "space_group": "R-3", "property": "effective masses", "method": {"name": "r²SCAN+U without spin–orbit coupling or phonons, as the bare bands' conductivity masses, averaged over each edge's carriers at 300 K", "program": "The DFT code and BoltzTraP2 26.3.1"}, "notes": ["A carrier's mass is the harmonic mean over directions.", "The distance to the next band is the least at one k-point, among the states within 0.1 eV of the edge.", "A density-of-states mass is that of one band with both spins which would hold as many carriers.", "The moments are held in their order, which a real crystal may have lost at 300 K. Another order, even of nearly the same energy, can halve or double a heavy mass.", "Values are capped at 50 mₑ. A heavier mass is only rough, and the interpolation's noise can make it far too light.", "These masses can depend strongly on the U, and with the same U two codes differed by a quarter in one of our tests. Real carriers in such a crystal may hop as small polarons, which are left out.", "Coordinates of k are in the reciprocal axes of the conventional cell.", "The remaining notes are on the crystal's structure and ground state.", "In our tests on oxides, the gap in r²SCAN with a U missed measured ones by 0.5 eV on average, and was about as often too wide as too narrow.", "r²SCAN+U can choose the wrong magnetic order, or give one to a crystal that really has none."], "caution": "Some of these results are doubtful; see the notes after them.", "structure": {"cell": {"a": 4.885, "c": 26.464}, "sites": [["Cs", "3a", 0, 0, 0], ["V", "3b", 0, 0, 0.5], ["S", "6c", 0, 0, 0.2298], ["O", "6c", 0, 0, 0.2847], ["O", "18f", 0.0295, 0.4002, 0.8776]], "relaxed_in": "r²SCAN+U (U = 1 eV on V)", "starting_structure": "a calculated one from the Alexandria database"}, "values": {"electron_mass_mₑ": 7.0, "electron_masses_by_direction_mₑ": {"in the ab plane": 4.7, "along c": "over 50"}, "electron_density_of_states_mass_mₑ": 4.1, "effective_density_of_conduction_states_at_300_K_per_cm3": 2.1e+20, "conduction_bottom_at": "Γ", "distance_to_the_next_conduction_band_of_its_spin_eV": 2.02, "distance_to_the_conduction_bottom_of_the_other_spin_eV": 1.29, "hole_mass_mₑ": 5.7, "hole_masses_by_direction_mₑ": {"in the ab plane": 3.8, "along c": "over 50"}, "hole_density_of_states_mass_mₑ": 8.8, "effective_density_of_valence_states_at_300_K_per_cm3": 6.5e+20, "valence_top_at": "zone-boundary point k = (0.5, 0, 0.5)", "distance_to_the_next_valence_band_of_its_spin_eV": 0.1, "distance_to_the_valence_top_of_the_other_spin_eV": 1.54}, "ground_state": {"method": "r²SCAN+U", "program": "dft", "energy_above_hull_meV_per_atom": 0, "magnetic_order": "ferromagnetic", "kind_of_order_is_decided_in_this_method": false}, "notes_on_the_results": {"notes": ["Electrons, whose edge lies at Γ: 4.70 mₑ in the ab plane and 770 along c, with a harmonic mean of 7.04. Their density-of-states mass, that of one band with both spins which would hold as many carriers as all their valleys do, is 4.14 mₑ. At the edge's own wavevector, the next band of its spin lies 2.20 eV higher. Among the states within 0.1 eV of the edge, that vertical distance falls to about 2.02 eV. The other spin's edge lies about 1.29 eV higher.", "Holes, whose edge lies at the zone-boundary point k = (0.5, 0, 0.5): 3.83 mₑ in the ab plane and 6000 along c, with a harmonic mean of 5.75. Their density-of-states mass, that of one band with both spins which would hold as many carriers as all their valleys do, is 8.76 mₑ. At the edge's own wavevector, the next band of its spin lies 0.41 eV lower. Among the states within 0.1 eV of the edge, that vertical distance falls to about 0.10 eV. The other spin's edge lies about 1.54 eV lower.", "The gap of these bands, 1.61 eV, is well under HSE06's, 3.28, but HSE06 can overstate the gaps of such compounds, so either may be the nearer.", "The remaining notes are on the crystal's structure and ground state.", "The magnetic order is undecided, since the lowest states are too close to rank with confidence."], "on_the_method": {"known_error": "We have no test on magnets or on bands as narrow as its electrons' and holes', whose masses depend strongly on the functional and the U, and whose real carriers often hop as small polarons."}}, "run_times": {"this_property": ["r²SCAN+U single point with band energies, 4 runs (12 atoms, 256 k-points, spin-polarised): from 12 s (bands at 58 k-points) to 39 s (bands at 320 k-points) on 16 vCPUs (Intel Xeon), summing to 1.7 min.", "BoltzTraP2, band interpolation and Boltzmann transport (12 atoms, 3 bands, 315 irreducible k-points): 3 s on 4 vCPUs (AMD EPYC).", "Together these used 28 vCPU-minutes."]}}